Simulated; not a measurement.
{"formula": "RbTl2RhBr6", "space_group": "P2_1/c", "property": "Bader charges", "method": {"name": "r²SCAN+rVV10, with Bader's analysis of the density", "program": "our DFT code", "known_error": "In our tests on over 100 crystals, our DFT code's and VASP's mean charges of an element differed by 0.01 e in the median, and by about 0.3 e at most, in perchlorates, where our DFT code's match a calculation with all the electrons."}, "notes": ["A Bader charge is not an oxidation state: in a salt it's usually smaller, and in an alloy it also counts how the atoms share the space.", "Our own script averages the atoms' charges, and gives any maximum of the density on a bond between two like atoms of a non-metal or metalloid to those atoms.", "The values leave out spin–orbit coupling.", "The remaining notes are on the crystal's structure and ground state.", "In our tests on compounds of Rh, Ir, Pd, Pt or Au with oxygen or a halogen, the gap in r²SCAN+rVV10 was typically 30 to 50% narrower than HSE06's, which may itself be too wide."], "values": {"mean_charges_e": {"Rb": 0.84, "Tl": 0.68, "Rh": 0.75, "Br": -0.49}, "mean_basin_volumes_Å3": {"Rb": 28.4, "Tl": 31.9, "Rh": 14.6, "Br": 35.1}}, "structure": {"cell": {"a": 7.083, "b": 8.522, "c": 12.167, "beta": 119.8}, "sites": [["Rb", "2a", 0, 0, 0], ["Tl", "4e", 0.2001, 0.0787, 0.7498], ["Rh", "2d", 0.5, 0, 0.5], ["Br", "4e", 0.1724, 0.1454, 0.4709], ["Br", "4e", 0.2833, 0.7474, 0.9145], ["Br", "4e", 0.4208, 0.0793, 0.284]], "relaxed_in": "r²SCAN+rVV10", "starting_structure": "a calculated one from the Alexandria database"}, "ground_state": {"method": "r²SCAN+rVV10", "program": "our DFT code", "energy_above_hull_meV_per_atom": 50, "magnetic_order": "none"}, "run_times": {"this_property": ["Our DFT code, r²SCAN+rVV10 single point with Bader charges (20 atoms, 72 k-points): 26 s on 16 vCPUs (Intel Xeon)."]}}